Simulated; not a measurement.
{"formula": "Ca4BiNTe", "space_group": "Cmcm", "property": "band gap under pressure", "method": {"name": "r²SCAN+rVV10, from cells of slightly less and more volume with the shape and atoms relaxed, at 0 K", "program": "dft", "known_error": "In our tests of r²SCAN on nine mostly stiff crystals without moments, the gap's dE/d ln V was on average 1.0 eV from the measured one and its dE/dP 7 meV per GPa, though a soft crystal's error per GPa can be many times that."}, "notes": ["The slopes leave out spin–orbit coupling, which can change them.", "The remaining notes are on the crystal's structure and ground state.", "Without spin–orbit coupling, the gap in r²SCAN+rVV10 of a compound of Pb, Bi or Po can be far wider than the real one, as it is in PbTe and Bi₂Te₃.", "With spin–orbit coupling a gap in r²SCAN+rVV10 is usually too narrow, so it needn't be nearer the real one than the gap without."], "values": {"gap_slope_with_pressure_meV_per_GPa": -45.5, "gap_slope_with_log_volume_eV": 2.27, "least_direct_gap_slope_with_log_volume_eV": 1.75, "hydrostatic_bulk_modulus_GPa": 49.8}, "structure": {"cell": {"a": 6.768, "b": 15.988, "c": 6.774}, "sites": [["Ca", "4c", 0, 0.0943, 0.25], ["Ca", "4c", 0, 0.4029, 0.25], ["Ca", "8d", 0.25, 0.25, 0], ["Bi", "4c", 0, 0.8936, 0.25], ["N", "4c", 0, 0.2515, 0.25], ["Te", "4c", 0, 0.6067, 0.25]], "relaxed_in": "r²SCAN+rVV10", "starting_structure": "a calculated one from the Alexandria database"}, "ground_state": {"method": "r²SCAN+rVV10", "program": "dft", "energy_above_hull_meV_per_atom": 28, "band_gap_eV": 0.95, "band_gap_with_spin_orbit_eV": 0.57, "magnetic_order": "none"}, "notes_on_the_results": {"notes": ["With 2% less and more volume (steps of 0.02 in ln V), and the shape and atoms relaxed, the pressure changes by +1.04 and −0.95 GPa, which is a bulk modulus of 49.8 GPa. Each 1% of volume changes a by 0.33%, b by 0.34% and c by 0.33%.", "The r²SCAN+rVV10 gap changes by −46 meV when squeezed and by +44 meV when stretched, so dE/d ln V is 2.27 eV and dE/dP is −45.5 meV per GPa.", "The least direct gap changes by −36 meV when squeezed and by +34 meV when stretched, so its dE/d ln V is 1.75 eV and its dE/dP is −35.1 meV per GPa."]}, "run_times": {"this_property": ["r²SCAN+rVV10 relaxation in a fixed cell, 6 runs (14 atoms, 120 k-points): from 11 s (1 step) to 19 s (4 steps) on 16 vCPUs (AMD EPYC), summing to 97 s.", "r²SCAN+rVV10 single point with band energies, 3 runs (14 atoms, 72 k-points, bands at 53 k-points): 13 to 21 s each on 16 vCPUs, summing to 49 s.", "Together these used 39 vCPU-minutes."]}}